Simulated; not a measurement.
{"formula": "RbCuSe4", "space_group": "P2_12_12_1", "property": "spin–orbit splittings at the band edges", "method": {"name": "r²SCAN with spin–orbit coupling", "program": "dft", "known_error": "In our tests on 11 semiconductors with no atom heavier than tellurium, r²SCAN's split-off energies were typically 5% under the measured ones (in Carrier and Wei, arXiv:cond-mat/0403409), while its gaps are usually too narrow, and its spin splittings have had only one test against measurement (Sakano et al., arXiv:1205.3005)."}, "notes": ["The bands, and so the gap, were made self-consistent with spin–orbit coupling, with no atom moved.", "Coordinates of k are in the reciprocal axes of the conventional cell.", "The remaining notes are on the crystal's structure and ground state.", "r²SCAN+rVV10 puts Cu's and Ag's filled d levels too high, so such a compound's gap is typically 0.6 to 1.1 eV too narrow, and can close."], "structure": {"cell": {"a": 5.505, "b": 8.757, "c": 13.198}, "sites": [["Rb", "4a", 0.177, 0.0567, 0.3368], ["Cu", "4a", 0.0282, 0.1394, 0.0675], ["Se", "4a", 0.083, 0.5855, 0.928], ["Se", "4a", 0.142, 0.6905, 0.5986], ["Se", "4a", 0.1567, 0.3597, 0.8285], ["Se", "4a", 0.1605, 0.8817, 0.1003]], "relaxed_in": "r²SCAN+rVV10", "starting_structure": "a calculated one from the Materials Project"}, "values": {"r²SCAN_gap_without_the_coupling_eV": 1.21, "r²SCAN_gap_with_the_coupling_eV": 1.19, "valence_top_at": "near k = (0.38, 0, 0)", "conduction_bottom_at": "zone-boundary point k = (0.5, 0, 0)", "valence_spin_splitting_meV": 25, "conduction_spin_splitting_meV": 0}, "ground_state": {"method": "r²SCAN+rVV10", "program": "dft", "energy_above_hull_meV_per_atom": 0, "magnetic_order": "none"}, "notes_on_the_results": {"notes": ["Without the coupling, neither edge is a threefold level that lies clear of the other bands, so no split-off energy is given.", "Spins at the valence edge: the band's two branches lie 25 meV apart. The edge lies 0.143 Å⁻¹ from the zone-boundary point k = (0.5, 0, 0), where time reversal makes them meet, and 17 meV higher than the band there. At that point the level is fourfold, or nearly, so no one linear coefficient describes it. In the directions that were tried, a step of 0.004 Å⁻¹ parts the two levels nearest the gap as an α of up to 0.09 eV Å would, which doesn't count.", "Spins at the conduction edge: the band's two branches lie within 1 meV of each other. At the zone-boundary point k = (0.5, 0, 0) the level is fourfold, or nearly, so no one linear coefficient describes it. In the directions that were tried, a step of 0.004 Å⁻¹ parts the two levels nearest the gap as an α of up to 0.11 eV Å would, which doesn't count."]}, "run_times": {"this_property": ["r²SCAN single point (24 atoms, 16 k-points): 30 s on 4 vCPUs (AMD EPYC).", "r²SCAN single point (24 atoms, 60 k-points): 22 s on 16 vCPUs (AMD EPYC).", "r²SCAN single point with band energies (24 atoms, 16 k-points, bands at 44 k-points): 21 s on 16 vCPUs (AMD EPYC).", "r²SCAN single point with band energies (24 atoms, 16 k-points, bands at 4 k-points): 34 s on 4 vCPUs (AMD EPYC).", "r²SCAN+SOC single point with band energies (24 atoms, 16 k-points, with a search for the band edges over many further k-points): 4.8 min on 16 vCPUs (AMD EPYC).", "Together these used 92 vCPU-minutes."]}}